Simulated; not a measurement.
{"formula": "Cu8Ga3", "space_group": "C2/m", "property": "Bader charges", "method": {"name": "r²SCAN, with Bader's analysis of the density", "program": "our DFT code", "known_error": "In our tests on over 100 crystals, our DFT code's and VASP's mean charges of an element differed by 0.01 e in the median, and by about 0.3 e at most, in perchlorates, where our DFT code's match a calculation with all the electrons."}, "notes": ["A Bader charge is not an oxidation state: in a salt it's usually smaller, and in an alloy it also counts how the atoms share the space.", "Our own script averages the atoms' charges, and gives any maximum of the density on a bond between two like atoms of a non-metal or metalloid to those atoms.", "Electrons between the atoms, as in an electride, count as an atom's unless the density has a maximum there."], "values": {"mean_charges_e": {"Cu": -0.09, "Ga": 0.23}, "mean_basin_volumes_Å3": {"Cu": 12.0, "Ga": 12.9}}, "structure": {"cell": {"a": 8.184, "b": 3.643, "c": 9.334, "beta": 104.82}, "sites": [["Cu", "4i", 0.179, 0, 0.2719], ["Cu", "4i", 0.2753, 0, 0.9116], ["Cu", "4i", 0.3659, 0, 0.5469], ["Cu", "4i", 0.4535, 0, 0.1821], ["Ga", "2a", 0, 0, 0], ["Ga", "4i", 0.0992, 0, 0.6421]], "relaxed_in": "r²SCAN", "starting_structure": "a calculated one from the Alexandria database"}, "ground_state": {"method": "r²SCAN", "program": "our DFT code", "energy_above_hull_meV_per_atom": 14, "magnetic_order": "none"}, "run_times": {"this_property": ["Our DFT code, r²SCAN single point with Bader charges (11 atoms, 784 k-points): 26 s on 16 vCPUs (AMD EPYC)."]}}